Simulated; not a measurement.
{"film": "amorphous In–Zn oxide (In:Zn = 1:1)", "defect": "an oxygen vacancy", "series": "Oxygen vacancies in amorphous In–Zn oxide (In:Zn = 1:1), from site to site", "method": "Plane-wave PAW DFT in our DFT code, at the one k-point (¼, ¼, ¼) and at the film's own fixed lattice. r²SCAN found the structures, with the middle of a smooth cutoff at 330 eV in the searches and then at 540 eV. HSE06, DD-PBE0 and HISS are single points at those structures, at 510 eV. DD-PBE0 has 1/ε∞ = 0.248 of exact exchange, by the film's calculated ε∞, and HISS is a double range-separated hybrid. An even number of electrons was relaxed without spin, and then tested for a lower magnetic state in r²SCAN, but in the hybrids only at saddles with a narrow gap. \"HSE06, relaxed\" is no single point, but has each structure converged again in HSE06. At each charge DFT relaxed starting structures about the site, and for a full shell that stayed there a learned potential proposed more. The lowest form at the site was taken, which needn't be the lowest in the cell. Where hops were searched, it then settled, step by step, into any lower minimum that it reaches with its electrons kept, either over less than 0.2 eV or, if that minimum is no hop away, by a way no higher than its lowest hop. Values are for the settled form unless they say otherwise. A vacancy lies at that O site of the perfect film which is left over when all O are matched to those by the least movement, so it can move while trapped electrons stay on some of the same metals. An ionised one often settles at another site, and its main level then includes that move. Annealing, which wasn't done, would let an ionised one find lower sites and the glass close up further about it, and so raise its levels. A formation energy has the Fermi level at the conduction edge, counts O from ½O₂ and H from ½H₂ at rest, and has Kumagai and Oba's correction for a charge's images. A level (q/q′) is the Fermi level at which those charges tie. Levels are counted from the same method's conduction edge in the perfect cell, with its atoms at rest, so a negative one is in the gap and a positive one in the band. That edge is at Γ, from a 2×2×2 mesh. Electrons that spread over more than a quarter of the atoms are the band's, and give no value. Atoms' shares and charges, lengths and harmonic wavenumbers are r²SCAN's. A free energy adds the ideal gas and three modes for each atom that comes or goes, and no other change in the film's vibrations or edges. To see whether the glass itself had relaxed, each full shell's form was undone, with any missing O put back in the best of up to 25 holes. A form one hop away wasn't, and may include such a gain. It's the end of one of the lowest few hops, and others may end lower. In, Ga and Zn count as bonded to O within 2.65, 2.35 and 2.5 Å, and to H within 2.45, 2.2 and 2.25. A bond to O is broken or made if it passes that by 0.15 Å on both sides. Coordinates are in Å from the O, the vacant site, the H or the middle of two H.", "film's_making": "The film is modelled by 7 cubic, periodic and stoichiometric cells of 162 atoms, with no surface and no hydrogen of their own. A learned potential cooled each from a melt, at 10 K/ps from 1,900 to 700 K, at no pressure. 5 more of this film's cells were dropped for beginning to crystallise. r²SCAN relaxed the cells to zero pressure, though a cube keeps a shear stress of about 1 GPa, and aged them: it put a vacancy (neutral, and +2) or a proton at each O, or a hydride beside each metal atom, relaxed, undid that and relaxed again, and kept any form that was over 0.04 eV lower with no O–O or metal–metal bond. A wider search can still find lower ones. A sputtered or ALD film isn't made so, and its structure may differ.", "known_errors": "At 34 sites r²SCAN's search was repeated with twice the effort and another seed. Of their 60 forms, 49 kept their energy within 0.05 eV. Seven came out lower, by up to 0.4 eV (about 30% of r²SCAN's gap), and four higher, by up to 0.75. Forms in five compositions were relaxed again in cells eight times as large, in r²SCAN at the lower cutoff and with no new search. Some bare vacancies then gave their electrons to the band, and fell by 0.4 to 1.5 eV (30% of r²SCAN's gap or more), so the small cell can hold forms that a film wouldn't. They were all three neutral ones whose filled level lay within 0.3 eV of the conduction edge, three of 13 from there to 0.7, and seven of nine at +1 within 0.6, but none of 13 deeper forms. With electrons kept at the defect, 39 levels moved by 0.05 eV (root mean square; 4% of that gap), and 81 formation energies by 0.06, but 20 others, in which more than five atoms move over 0.5 Å, by 0.18 (15%). At the same structures, 16 r²SCAN levels differed in VASP by 0.04 eV, and 40 formation energies by 0.07 (root mean squares; 3 and 5% of the gap). From each method's conduction edge, 29 levels lay on average 0.57 eV higher in r²SCAN than in the RPA with G₀W₀'s edge, and 0.40 higher in HSE06 (19 and 14% of G₀W₀'s gap). DD-PBE0's and HISS's differed from the RPA's by 2 and 5% of it (root mean squares), though their gaps are 17% wider. Where the ionised vacancy barely stays at its site, how far it settles depends on the search. ", "lab_check": "We found no measured thermodynamic level or formation energy of this defect in an amorphous film, so those and their trends with composition are unchecked. In crystalline ZnO, each method makes the vacancy deep, with no stable +1 charge, as is observed. Its filled level's depth there was 32% (1.0 eV) less than its absorption peak's energy in HSE06, which misses our bar of 0.8 eV, and 9 to 11% less in DD-PBE0 and HISS. With no bar set, 53 neutral vacancies' filled levels in amorphous InGaZnO₄ were compared with the mean optical depths of states in two sorts of transistor, which were put down to vacancies only by comparison with DFT. On average HSE06's were 17 and 31% too shallow, DD-PBE0's 36 and 13% too deep, and HISS's within 15%. HSE06's gap of amorphous InGaZnO₄ is 21% under measured ones, and DD-PBE0's and HISS's are 8 to 9% over.", "cell": {"atoms": "In36 Zn36 O90", "side_Å": 12.76, "film's_density_g/cm³": 6.32}, "site": "cell 4, site 126 (In4), an O that was chosen at random, apart from its cell's others", "that_O_in_the_perfect_film": {"its_metals_(and_how_many_O_each_has)": "In at 2.08 Å (6 O), In at 2.09 Å (6 O), In at 2.26 Å (6 O), In at 2.33 Å (6 O)", "Bader_charge_e": -1.3, "electron's_potential_energy_over_the_mean_at_O_eV": 0.43, "atoms_within_3.5_Å_xyz": "O 0.00 0.00 0.00; In -1.49 -0.26 -1.43; In 1.91 0.86 -0.16; In -0.94 1.55 1.35; In 0.61 -0.91 2.05; O 1.15 1.18 1.95; O -1.53 -0.25 2.28; O -2.57 1.40 -0.05; O 2.56 -0.93 1.17; O -0.19 -1.92 -2.31; O -0.72 1.17 -2.77; O -2.27 -2.10 -0.40; O 2.33 -0.14 -2.08; O 1.70 2.83 -0.96; O 1.21 -3.25 -0.10"}, "cell's_gap_eV": {"r²SCAN": 0.91, "HSE06": 1.94, "DD-PBE0": 2.61, "HISS": 2.85, "HSE06, relaxed": 2.01}, "calculated_static_permittivity_in_the_correction": 14.6, "charges": [{"charge": "+2", "starting_structures": "28, of which 2 went to another place or bonding", "film's_change": {"furthest_move": "In by 0.90 Å", "move_over_0.5_Å": "3 In and 4 O", "bonds_broken": "4 In–O", "bonds_made": "5 In–O"}, "atoms_within_3.5_Å_xyz": "O 1.03 1.09 1.69; In -1.62 -0.27 -1.59; In -0.98 1.69 1.29; In 2.19 0.84 -0.07; In 0.61 -0.96 2.18; O -1.46 -0.29 2.04; O 2.17 -1.19 0.76; O -0.05 -1.58 -2.21; O -2.46 1.32 -0.18; O -0.68 1.20 -2.69; O -2.26 -2.04 -0.58; O 2.41 -0.06 -2.03; In 1.94 -2.18 -1.64; O 1.95 2.68 -0.94", "formation_energy_eV": {"r²SCAN": 2.25, "HSE06": 2.41, "DD-PBE0": 3.01, "HISS": 3.57}, "of_which_the_images'_correction_in_r²SCAN_eV": 0.29, "a_lower_form_one_hop_away": {"hop": "the vacancy moves", "barrier_in_r²SCAN_eV": 0.35, "formation_energy_eV": {"r²SCAN": 1.98, "HSE06": 2.17, "DD-PBE0": 2.77, "HISS": 3.24, "HSE06, relaxed": 2.21}}}, {"charge": "+1", "starting_structures": "1, of which 1 gave electrons to the conduction band", "no_form": "r²SCAN found none here, and the hybrids weren't tried."}, {"charge": "0", "starting_structures": "56, of which 52 gave electrons to the conduction band and 4 went to another place or bonding", "no_form": "r²SCAN found none here, and the hybrids weren't tried."}], "level_(+2/0)_from_the_conduction_edge_eV": "None was found: in r²SCAN no starting structure held further electrons at the defect while that stayed at its site, so there it's a shallow donor.", "notes": ["At charge +2, relaxing in HSE06 led to another structure, with a move of 0.6 Å, so that has no value.", "At charge +2, the film doesn't go back once the defect is undone, but in r²SCAN stays 0.33 eV over where it began."], "note_on_the_runs": "A run of rough relaxations has up to four, with the time of all and the steps of the longest.", "run_times": ["rough r²SCAN relaxations of a search, in our DFT code, 23 runs (161 to 162 atoms): 56 to 573 s each on 8 vCPUs (AMD EPYC, Intel Xeon).", "relaxations with a learned potential, and not DFT (161 atoms): 7 s on one shared H100.", "rough r²SCAN relaxations of a search, in our DFT code, 9 runs (161 atoms): 317 to 2,061 s each on 4 vCPUs (AMD EPYC, Intel Xeon).", "r²SCAN relaxation and single point, in our DFT code, 2 runs (161 to 162 atoms): 257 to 270 s each on 8 vCPUs (AMD EPYC).", "single points in HSE06, DD-PBE0, HISS, with the search for lower states, in our DFT code, 2 runs (161 to 162 atoms): 47 to 49 s each on one H200.", "HSE06 relaxation and single point, in our DFT code, 2 runs (161 to 162 atoms): 29 to 30 s each on one H200.", "the molecule O₂ in each method, in our DFT code (2 atoms): 44 s on one H200.", "r²SCAN force constants by finite differences, in our DFT code (162 atoms): 260 s on 8 vCPUs (AMD EPYC).", "rough r²SCAN relaxations of a search, in our DFT code (162 atoms): 11 s on one H200.", "r²SCAN relaxation and single point, in our DFT code (162 atoms): 17 s on one H200.", "single points in r²SCAN, HSE06, DD-PBE0, HISS, with the search for lower states, in our DFT code (162 atoms): 127 s on one H200.", "single points in HSE06, with the search for lower states, in our DFT code (162 atoms): 40 s on one H200."]}